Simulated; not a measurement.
{"formula": "TaMn3", "space_group": "P3m1", "property": "magnetic ground state among collinear orders", "method": {"name": "r²SCAN", "program": "dft", "known_error": "On metals of V to Ni other than oxides and halides in our tests, it told rightly whether a magnet has a net moment or is an antiferromagnet in 82 of 96, made strong magnets' net moments 14% too large on average, and gave moments to 13 of 22 that have no magnetic order. Its competing phases and elements may have used any of our builds. Put on one zero, their energies agreed within 0.13 meV per atom in nine of ten, but about one magnetic run in fifty ended in another state."}, "notes": ["The moments are spins alone, and a site's is that within a sphere whose radius is about 0.4 of its atom's shortest bond.", "A label such as Ta1 counts that element's sites, in the structure's order.", "The values with spin–orbit coupling rest on a further run, with no atom moved and the spins started along c. All the others leave it out.", "Plain r²SCAN's moments in the antiferromagnetic metals that we tested were about right where the measured ones are large, but 1 to 2 μB too high where those are about 2 μB or less. Plain r²SCAN also gives moments, small or large, to many metals that have no magnetic order.", "r²SCAN's large moments on Mn made several metals' volumes over 5% too large in our tests."], "caution": "Some of these results are doubtful; see the notes after them.", "values": {"magnetic_order": "antiferromagnetic", "kind_of_order_is_decided_in_this_method": true, "net_moment_μB_per_formula_unit": 0.0, "site_moments_μB": {"Ta1": [0.12, -0.12], "Ta2": [0.04, -0.04], "Ta3": [0.17, -0.17], "Mn1": [3.74, -3.74], "Mn2": [2.68, -2.68], "Mn3": [2.72, -2.72], "Mn4": [2.78, -2.78, 2.71, -2.71], "Mn5": [2.79, -2.79, 2.64, -2.64]}, "with_spin_orbit": {"sizes_of_spin_moments_μB": {"Ta": {"from": 0.03, "to": 0.17}, "Mn": {"from": 2.65, "to": 3.74}}}, "without_it_on_the_same_k_points": {"sizes_of_spin_moments_μB": {"Ta": {"from": 0.04, "to": 0.17}, "Mn": {"from": 2.65, "to": 3.74}}}, "list_of_orders": [{"order": "the ground state's order (spins opposed in 2/3 of the Mn5–Mn5 pairs at 2.39 Å, all of the Mn3–Mn5 pairs at 2.46 Å, all of the Mn3–Mn4 pairs at 2.47 Å, all of the Mn2–Mn4 pairs at 2.47 Å and 1/3 of the Mn1–Mn4 pairs at 2.86 Å)", "energy_meV_per_magnetic_atom": -100}, {"order": "spins opposed in none of the Mn5–Mn5 pairs at 2.39 Å, all of the Mn3–Mn5 pairs at 2.46 Å, all of the Mn3–Mn4 pairs at 2.47 Å, all of the Mn2–Mn4 pairs at 2.47 Å and none of the Mn1–Mn4 pairs at 2.86 Å", "energy_meV_per_magnetic_atom": -34}, {"order": "spins opposed in none of the Mn5–Mn5 pairs at 2.39 Å, all of the Mn3–Mn5 pairs at 2.46 Å, none of the Mn3–Mn4 pairs at 2.47 Å, all of the Mn2–Mn4 pairs at 2.47 Å and none of the Mn1–Mn4 pairs at 2.86 Å", "energy_meV_per_magnetic_atom": -11.0}, {"order": "spins opposed in none of the Mn5–Mn5 pairs at 2.39 Å, all of the Mn3–Mn5 pairs at 2.46 Å, all of the Mn3–Mn4 pairs at 2.47 Å, none of the Mn2–Mn4 pairs at 2.47 Å and none of the Mn1–Mn4 pairs at 2.86 Å", "energy_meV_per_magnetic_atom": 0}]}, "structure": {"cell": {"a": 4.95, "c": 7.933}, "sites": [["Ta", "1a", 0, 0, 0], ["Ta", "1a", 0, 0, 0.3623], ["Ta", "1b", "1/3", "2/3", 0.5069], ["Mn", "1b", "1/3", "2/3", 0.8663], ["Mn", "1c", "2/3", "1/3", 0.4319], ["Mn", "1c", "2/3", "1/3", 0.9317], ["Mn", "3d", 0.4948, 0.5052, 0.1815], ["Mn", "3d", 0.839, 0.161, 0.6842]], "relaxed_in": "r²SCAN", "starting_structure": "a calculated one, made by putting other elements into a structure from the Materials Project or the Crystallography Open Database and relaxing it with the learned potential PET-OMat"}, "ground_state": {"method": "r²SCAN", "program": "dft", "energy_above_hull_meV_per_atom": 27}, "notes_on_the_results": {"notes": ["By their coarse meshes of k-points, the list's energies can be several meV off.", "Spins are opposed in 2/3 of the Mn5–Mn5 pairs at 2.39 Å and in 2/3 of the Mn4–Mn4 pairs at 2.40 Å.", "This is the lowest state found from 77 collinear starts. The list's distances and energies, per Mn, are from rougher runs with fewer k-points, on one structure close to the final one. With the two compared states relaxed and with the full k-points, this state lies 92 meV per Mn below the state that parallel spins led to. Some spins of a parallel start turned over by themselves, so there is no relaxed parallel state to compare with. The list leaves out further states, from −8.6 up.", "In its magnetic order, a distortion strains the crystal by up to 1.5% and shifts atoms by up to 0.09 Å, which is averaged out in the structure that is given."]}}